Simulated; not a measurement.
{"formula": "HfNiIrGa", "space_group": "F-43m", "property": "optical response and colour of a metal", "method": {"name": "r²SCAN", "program": "dft", "known_error": "In our tests on 21 metals, its reflectance near 633 nm missed the measured one by 4 percentage points in the median, but by 19 to 28 in copper, TiN and AuAl₂, and in an earlier test by 38 in VN."}, "notes": ["The spectrum is that of independent particles, without local fields or spin–orbit coupling. The free electrons' damping isn't calculated, but taken as 0.1 eV. The transitions between bands are smeared by 0.1 eV, and their lifetimes, which would smooth peaks and dips, are left out.", "A reflectance is a flat surface's at normal incidence, and the colour is that of its mirror reflection in daylight. They and ε are means over polarisations. The film is free-standing and has that mean ε, and the sunlight is AM1.5G. The sphere is far smaller than the wavelength, and a value for a range is a mean over photon energy. The dip is the lowest clear local minimum from 390 to 750 nm, and its place is only rough.", "These are the figures of the magnetic order that is given, and can change much with that order. The plasma energy and colour can be far off if the moments are false. Its magnetic order, with its orbitals, has less symmetry than the structure, and so adds to any difference between polarisations. Domains, or warmth, would average that part out.", "The remaining notes are on the crystal's structure and ground state.", "r²SCAN can give a metal moments that are too large, or that the real one lacks, and can choose the wrong order."], "values": {"unscreened_plasma_energy_of_free_electrons_eV": null, "lowest_plasmon_eV": null, "interband_onset_eV": null, "reflectance_percent": {"450 nm": 42, "550 nm": 39, "633 nm": 44, "650 nm": 44}, "permittivity_at_633_nm": {"ε1": 7.7, "ε2": 15}, "dip_in_reflectance": {"wavelength_nm": 510, "reflectance_percent": 38}, "interband_ε2": {"0.5 eV": 75, "0.75 eV": 92, "1 eV": 55, "1.25 eV": 13, "1.5 eV": 12, "2 eV": 15, "3 eV": 16, "5 eV": 16}, "colour_CIELAB": {"L*": 70, "a*": 5, "b*": -2, "C*": 6}, "sunlight_absorbed_by_an_opaque_piece_percent": 49, "daylight_through_a_10_nm_film_percent": 33, "width_of_hyperbolic_range_eV": null, "absorption_of_a_small_sphere_in_water_um2_per_um3": {"400 to 700 nm": 11, "700 to 1350 nm": 7.4}, "mean_interband_ε2_from_800_to_2500_nm": 54}, "structure": {"cell": {"a": 6.197}, "sites": [["Hf", "4a", 0, 0, 0], ["Ni", "4c", 0.25, 0.25, 0.25], ["Ir", "4d", 0.75, 0.75, 0.75], ["Ga", "4b", 0.5, 0.5, 0.5]], "relaxed_in": "r²SCAN", "starting_structure": "a calculated one from the Alexandria database"}, "ground_state": {"method": "r²SCAN", "program": "dft", "energy_above_hull_meV_per_atom": 56, "magnetic_order": "antiferromagnetic"}, "notes_on_the_results": {"notes": ["In this method it is a semimetal, whose few free carriers depend on how the Fermi level is smeared. Their plasma energy comes out about 1.3 eV (1.3 at 43° from a, 1.3 at 35° from b and 1.2 at 55° from a), which is too rough to count as a value, and the plasmon gets none either.", "Up to 8 eV, the mean ε₂ of the transitions between bands has local peaks of 104 at 0.7 eV, 15 at 2.0 eV, 16 at 3.1 eV and 17 at 4.7 eV. It is already over 1 at 0.3 eV, the lowest energy that is looked at, so no onset is given.", "Between 0.5 and 5 eV, a small sphere of it in water absorbs with its most prominent peak at 1.36 eV, where its cross-section for each volume is 14 μm² per μm³ and ε is −4.3 + 9.2i for the polarisation that absorbs most. By 5 eV that cross-section has risen further, to 33. The sphere's plasmon needs ε₁ near −3.5 and a small ε₂.", "The order of its spins splits polarisations that the structure makes alike, so its contrast between polarisations and any hyperbolic range may owe something to that order, and aren't given as values.", "The remaining notes are on the crystal's structure and ground state.", "Spin–orbit coupling takes the ground state's density of states at the Fermi level from 0.16 to 0.22 per eV per atom."]}, "run_times": {"this_property": ["r²SCAN single point with independent-particle optics (8 atoms, 2,048 k-points, 142 bands, k·p interpolation between the k-points, spin-polarised): 5.2 min on 16 vCPUs (Intel Xeon)."]}}